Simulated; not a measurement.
{"formula": "LaAl(PO4)2", "space_group": "P-3", "property": "orbital make-up of the electronic states", "method": {"name": "r²SCAN, with Löwdin's projections of the states", "program": "our DFT code", "known_error": "In our tests on 61 crystals, our DFT code and VASP agreed within 0.05 eV on a centre and 1 point on a share nine times in ten, but another choice of orbitals often changes a share by 10 to 60% of itself, and typically moves a centre by 0.1 eV, or by 0.3 for an early metal's d and 0.7 for a metal's p."}, "notes": ["Our DFT code projects the states on free atoms' orbitals, made orthogonal by Löwdin's method, and our own script averages over energy, so counts and shares are approximate.", "A shell's centre is the mean energy of the middle 80% of its filled states, over all its element's atoms, and its marks are the means around their 10% and 90% points. Its count includes its share of the bonds, so a formally empty shell has one too.", "What a shell has below the lowest energy that is counted, as in the 2s bands of N, O and F, is left out, so its count can be short.", "Energies are from the valence-band top, and states are counted down to −12 eV. A shell may have gaps between its marks, so its centre is a mean and needn't be a level. Weight in a distant band can pull a mark far out, and the centre too.", "The shares of the highest filled and the lowest empty state are means over any states that are degenerate with them. Those within 0.3 eV can differ, since a flatter band nearby can outweigh that state.", "The rest of the states lies in shells that aren't named, such as most elements' outer s, or in no orbital, as between the atoms. Most metals' empty p shells aren't projected on, so their neighbours' counts and shares take in part of that weight.", "The d shell of La is wide enough to take in part of the neighbours' states, so its weight in the filled states can be too high.", "The f shell of La is empty in the free atom, so its count is mixed in from other states, and its weight in the filled states depends much on the projection.", "r²SCAN puts the empty f levels of La too low, so their share of the lowest empty states can be too high.", "The remaining notes are on the crystal's structure and ground state.", "The gap in r²SCAN is typically 20 to 30% too narrow, by our tests."], "structure": {"cell": {"a": 4.871, "c": 6.766}, "sites": [["La", "1a", 0, 0, 0], ["Al", "1b", 0, 0, 0.5], ["P", "2d", "1/3", "2/3", 0.2596], ["O", "2d", "1/3", "2/3", 0.0325], ["O", "6g", 0.0856, 0.3329, 0.3266]], "relaxed_in": "r²SCAN", "starting_structure": "a calculated one from the Alexandria database"}, "values": {"filled_shells": {"La 5d": {"electrons_per_atom": 1.0, "centre_eV": -2.67, "lower_mark_eV": -5.6, "upper_mark_eV": -0.6}, "La 4f": {"electrons_per_atom": 0.2, "centre_eV": -1.53, "lower_mark_eV": -4.7, "upper_mark_eV": -0.2}, "Al 3p": {"electrons_per_atom": 0.7, "centre_eV": -5.62, "lower_mark_eV": -8.0, "upper_mark_eV": -2.3}, "P 3p": {"electrons_per_atom": 1.0, "centre_eV": -5.02, "lower_mark_eV": -6.7, "upper_mark_eV": -2.6}, "O 2p": {"electrons_per_atom": 5.0, "centre_eV": -2.64, "lower_mark_eV": -6.5, "upper_mark_eV": -0.5}}, "shares_within_0.3_eV_of_the_valence_band_top_percent": {"O 2p": 96, "La 5d": 1, "La 4f": 1, "the rest": 1}, "shares_within_0.3_eV_of_the_conduction_band_bottom_percent": {"La 4f": 98, "O 2p": 1}, "shares_of_the_highest_filled_state_percent": {"O 2p": 97, "La 4f": 2, "the rest": 1}, "shares_of_the_lowest_empty_state_percent": {"La 4f": 98, "O 2p": 1}}, "ground_state": {"method": "r²SCAN", "program": "our DFT code", "energy_above_hull_meV_per_atom": 24, "magnetic_order": "none"}, "run_times": {"this_property": ["Our DFT code, r²SCAN single point with density of states (12 atoms, 144 k-points, 1,352-point k-mesh for the density of states): 14 s on 16 vCPUs (AMD EPYC)."]}}